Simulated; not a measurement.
{"formula": "YPdIn3", "space_group": "Pnma", "property": "relaxed structure and formation energy", "method": {"name": "r²SCAN", "program": "dft", "known_error": "On alloys and other crystals with few anions or none in our tests, it missed measured formation enthalpies by 0.05 eV per atom and volumes by 1.5% on average. Its competing phases and elements may have used any of our builds. Put on one zero, their energies agreed within 0.13 meV per atom in nine of ten, but about one magnetic run in fifty ended in another state."}, "notes": ["The hull is built from a list of measured and predicted phases of these elements, in the same method. Most of those were relaxed by a learned potential and then loosely by DFT, which in a few left the potential's cell as it was.", "In our tests the cohesive energies of 22 transition metals missed by 0.4 eV per atom on average, and a compound carries its elements' errors in proportion.", "The states at the Fermi level are averaged over about 0.1 eV.", "A label such as In1 counts that element's sites, in the structure's order.", "The formation energy is relative to hcp Y (ferromagnetic in r²SCAN, unlike the real metal; the moments lower that metal by about 40 meV per Y atom), fcc Pd (ferromagnetic in r²SCAN, unlike the real metal; the moments lower that metal by about 10 meV per Pd atom) and tetragonal In.", "Our list of phases has no other structure of this formula, so none was compared."], "values": {"formation_energy_eV_per_atom": -0.602, "energy_above_hull_meV_per_atom": 52, "cohesive_energy_eV_per_atom": 3.69, "band_gap_eV": 0.0, "states_at_fermi_level_per_eV_per_atom": 0.4, "unenhanced_sommerfeld_coefficient_mJ_per_K2_per_mol_of_atoms": 0.95, "density_g_per_cm3": 7.82, "volume_Å3_per_atom": 22.91, "magnetic_order": "none", "dimensions_of_bonding": 3, "is_polar": false, "nearest_neighbours_Å": {"Pd–In": 2.67, "Y–In": 3.23}, "neighbours": {"Y": "11 In at 3.23 to 4.00 Å and 2 Pd at 3.31 Å", "Pd": "7 In at 2.67 to 2.80 Å and 2 Y at 3.31 Å", "In1": "3 Pd (1 at 2.72 and 2 at 2.76 Å), 6 In (2 at 2.97, 2 at 3.22 and 2 at 3.42 Å) and 3 Y (2 at 3.23 and 1 at 3.47 Å)", "In2": "2 Pd at 2.80 Å, 6 In (2 at 2.97, 2 at 3.12 and 2 at 3.40 Å) and 4 Y (2 at 3.26, 1 at 3.72 and 1 at 3.99 Å)", "In3": "2 Pd at 2.67 and 2.71 Å (144° apart), 6 In (2 at 3.12, 2 at 3.40 and 2 at 3.42 Å) and 3 Y (2 at 3.28 and 1 at 3.34 Å)"}, "lowest_mixture_of_other_formulas": [{"formula": "YPdIn2", "space_group": "I4mm", "share_of_atoms": 0.533, "formation_energy_eV_per_atom": -0.771, "structure_is_by_analogy": true}, {"formula": "YPd2In7", "space_group": "I4/mmm", "share_of_atoms": 0.333, "formation_energy_eV_per_atom": -0.517, "structure_is_by_analogy": true}, {"formula": "YIn3", "space_group": "Pm-3m", "share_of_atoms": 0.133, "formation_energy_eV_per_atom": -0.528, "structure_is_from": "the Materials Project"}], "energy_above_that_mixture_meV_per_atom": 52}, "structure": {"cell": {"a": 8.968, "b": 4.411, "c": 11.585}, "sites": [["Y", "4c", 0.1961, 0.25, 0.0082], ["Pd", "4c", 0.1105, 0.25, 0.3573], ["In", "4c", 0.0616, 0.25, 0.589], ["In", "4c", 0.3531, 0.25, 0.7113], ["In", "4c", 0.4033, 0.25, 0.3135]], "relaxed_in": "r²SCAN", "before_relaxation": {"source": "a guess, made by putting other elements into a known structure and scaling its cell", "space_group": "Pnma", "cell": {"a": 8.962, "b": 4.468, "c": 11.605}, "sites": [["Y", "4c", 0.1913, 0.25, 0.0093], ["Pd", "4c", 0.1, 0.25, 0.3553], ["In", "4c", 0.0643, 0.25, 0.5873], ["In", "4c", 0.361, 0.25, 0.7122], ["In", "4c", 0.3889, 0.25, 0.3051]]}}, "notes_on_the_results": {"notes": ["DFT reaches this structure both by itself and after a learned potential has taken the relaxation's first steps. No distortion of lower symmetry was looked for, except any that an order of spins or orbitals brings, so the crystal may be unstable against one.", "No lower state came from starting with parallel or opposed spins."]}, "run_times": {"relaxation_and_ground_state": ["The learned potential PET-MAD, first guess at the structure, which DFT may not use (20 atoms): 10 s on 4 vCPUs (AMD EPYC).", "r²SCAN single point, 4 runs (20 atoms): from 14 s (72 k-points, light settings) to 30 s (24 k-points, spin-polarised) on 4 vCPUs (AMD EPYC), summing to 89 s.", "r²SCAN single point, 9 runs: from 17 s (20 atoms, 72 k-points, spin-polarised, light settings) to 67 s (40 atoms, 36 k-points, spin-polarised, light settings) on 16 vCPUs (Intel Xeon), summing to 5.3 min.", "r²SCAN relaxation, 2 runs (20 atoms): 10 s (36 k-points, 5 steps) and 30 s (108 k-points, 6 steps) on 16 vCPUs (Intel Xeon).", "r²SCAN single point with band energies (20 atoms, 120 k-points, bands at 117 k-points): 63 s on 16 vCPUs (Intel Xeon).", "Together these used 2.0 vCPU-hours."]}}